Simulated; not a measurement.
{"formula": "CoAsO4", "space_group": "I4_1md", "property": "shifts of the vibrations at Γ with pressure", "method": {"name": "harmonic modes at Γ, from force constants by perturbation theory in r²SCAN+U, in cells with 2% less and more volume, with the shape and atoms relaxed", "program": "The DFT code, with our own scripts for the modes and their slopes", "known_error": "In our tests on 14 insulators without moments, half of 62 measured slopes, all under 10 cm⁻¹ per GPa, were met within 0.4, and nine in ten within 1.1."}, "notes": ["A Grüneisen parameter is −d ln ν/d ln V, and a slope is that times the frequency over the bulk modulus, both at zero pressure and 0 K.", "In our tests, two codes' Grüneisen parameters differed by up to 0.15 for lines above 170 cm⁻¹, and mostly by up to 0.4 for those from 90 to 150, and none under 90 was compared. For a line near 90 cm⁻¹ that pressure softens fast, they were −5.9 and −4.4.", "Polar modes are taken at their transverse frequencies.", "The remaining notes are on the crystal's structure and ground state.", "In a compound of low-spin Fe, Co or Ni without moments, the gap in r²SCAN+U can be too wide as well as too narrow."], "caution": "The crystal's structure or ground state is in some doubt; see the notes after the results.", "values": {"highest_mode_slope_cm-1_per_GPa": 5.2, "highest_mode_gruneisen_parameter": 1.46, "least_gruneisen_parameter_of_modes_from_50_cm-1": -4.9, "modes": [{"frequency_cm-1": 124, "symmetry": "B2", "allowed_in": "Raman", "gruneisen_parameter": -4.9, "slope_cm-1_per_GPa": -2.5, "kinetic_energy_and_motion": "O 100%"}, {"frequency_cm-1": 214, "symmetry": "E", "allowed_in": "Raman and infrared", "gruneisen_parameter": 0.59, "slope_cm-1_per_GPa": 0.5, "kinetic_energy_and_motion": "O 43%, As 33%, Co 25%"}, {"frequency_cm-1": 258, "symmetry": "E", "allowed_in": "Raman and infrared", "gruneisen_parameter": 2.95, "slope_cm-1_per_GPa": 3.1, "kinetic_energy_and_motion": "As 66%, O 20%"}, {"frequency_cm-1": 260, "symmetry": "B1", "allowed_in": "Raman", "gruneisen_parameter": 1.03, "slope_cm-1_per_GPa": 1.1, "kinetic_energy_and_motion": "As 58%, Co 33%"}, {"frequency_cm-1": 307, "symmetry": "A2", "allowed_in": "neither Raman nor infrared", "gruneisen_parameter": 0.46, "slope_cm-1_per_GPa": 0.6, "kinetic_energy_and_motion": "O 100%"}, {"frequency_cm-1": 321, "symmetry": "B2", "allowed_in": "Raman", "gruneisen_parameter": 0.52, "slope_cm-1_per_GPa": 0.7, "kinetic_energy_and_motion": "O 100%"}, {"frequency_cm-1": 329, "symmetry": "E", "allowed_in": "Raman and infrared", "gruneisen_parameter": 0.64, "slope_cm-1_per_GPa": 0.9, "kinetic_energy_and_motion": "O 67%, As 26%"}, {"frequency_cm-1": 356, "symmetry": "E", "allowed_in": "Raman and infrared", "gruneisen_parameter": 0.87, "slope_cm-1_per_GPa": 1.3, "kinetic_energy_and_motion": "O 56%, Co 44%"}, {"frequency_cm-1": 375, "symmetry": "E", "allowed_in": "Raman and infrared", "gruneisen_parameter": 2.27, "slope_cm-1_per_GPa": 3.5, "kinetic_energy_and_motion": "Co 59%, As 27%"}, {"frequency_cm-1": 438, "symmetry": "A2", "allowed_in": "neither Raman nor infrared", "gruneisen_parameter": 1.04, "slope_cm-1_per_GPa": 1.9, "kinetic_energy_and_motion": "O 100%"}, {"frequency_cm-1": 453, "symmetry": "A1", "allowed_in": "Raman and infrared", "gruneisen_parameter": 0.83, "slope_cm-1_per_GPa": 1.6, "kinetic_energy_and_motion": "As 49%, Co 43%"}, {"frequency_cm-1": 457, "symmetry": "B1", "allowed_in": "Raman", "gruneisen_parameter": 0.8, "slope_cm-1_per_GPa": 1.5, "kinetic_energy_and_motion": "Co 56%, As 36%"}, {"frequency_cm-1": 568, "symmetry": "A1", "allowed_in": "Raman and infrared", "gruneisen_parameter": 1.26, "slope_cm-1_per_GPa": 3.0, "kinetic_energy_and_motion": "O 86%; stretches As–O"}, {"frequency_cm-1": 571, "symmetry": "E", "allowed_in": "Raman and infrared", "gruneisen_parameter": 1.99, "slope_cm-1_per_GPa": 4.7, "kinetic_energy_and_motion": "O 96%; stretches As–O"}, {"frequency_cm-1": 619, "symmetry": "E", "allowed_in": "Raman and infrared", "gruneisen_parameter": 1.45, "slope_cm-1_per_GPa": 3.7, "kinetic_energy_and_motion": "O 98%; stretches Co–O"}, {"frequency_cm-1": 631, "symmetry": "B1", "allowed_in": "Raman", "gruneisen_parameter": 1.42, "slope_cm-1_per_GPa": 3.7, "kinetic_energy_and_motion": "O 89%; stretches Co–O"}, {"frequency_cm-1": 664, "symmetry": "A1", "allowed_in": "Raman and infrared", "gruneisen_parameter": 1.4, "slope_cm-1_per_GPa": 3.8, "kinetic_energy_and_motion": "O 78%, Co 19%; stretches Co–O"}, {"frequency_cm-1": 672, "symmetry": "E", "allowed_in": "Raman and infrared", "gruneisen_parameter": 1.24, "slope_cm-1_per_GPa": 3.4, "kinetic_energy_and_motion": "O 95%; stretches As–O and Co–O"}, {"frequency_cm-1": 675, "symmetry": "B1", "allowed_in": "Raman", "gruneisen_parameter": 1.17, "slope_cm-1_per_GPa": 3.3, "kinetic_energy_and_motion": "O 96%; stretches Co–O and As–O"}, {"frequency_cm-1": 717, "symmetry": "E", "allowed_in": "Raman and infrared", "gruneisen_parameter": 1.66, "slope_cm-1_per_GPa": 4.9, "kinetic_energy_and_motion": "O 80%; stretches Co–O"}, {"frequency_cm-1": 741, "symmetry": "A1", "allowed_in": "Raman and infrared", "gruneisen_parameter": 1.3, "slope_cm-1_per_GPa": 4.0, "kinetic_energy_and_motion": "O 98%; stretches Co–O and As–O"}, {"frequency_cm-1": 798, "symmetry": "B1", "allowed_in": "Raman", "gruneisen_parameter": 1.57, "slope_cm-1_per_GPa": 5.2, "kinetic_energy_and_motion": "O 99%; stretches As–O"}, {"frequency_cm-1": 845, "symmetry": "A1", "allowed_in": "Raman and infrared", "gruneisen_parameter": 1.49, "slope_cm-1_per_GPa": 5.2, "kinetic_energy_and_motion": "O 97%; stretches Co–O and As–O"}, {"frequency_cm-1": 859, "symmetry": "B1", "allowed_in": "Raman", "gruneisen_parameter": 1.46, "slope_cm-1_per_GPa": 5.2, "kinetic_energy_and_motion": "O 99%; stretches Co–O"}], "bulk_modulus_GPa": 242, "percent_change_of_axes_for_1_percent_of_volume": {"a": 0.4, "c": 0.2}}, "structure": {"cell": {"a": 6.149, "c": 5.677}, "sites": [["Co", "4a", 0, 0, 0], ["As", "4a", 0, 0, 0.4877], ["O", "8b", 0, 0.1908, 0.7369], ["O", "8b", 0, 0.1927, 0.2533]], "relaxed_in": "r²SCAN+U (U = 2.3 eV on Co)", "starting_structure": "a calculated one from the Alexandria database"}, "ground_state": {"method": "r²SCAN+U", "program": "dft", "energy_above_hull_meV_per_atom": 29, "magnetic_order": "none"}, "notes_on_the_results": {"notes": ["A separate calculation of its harmonic spectrum, by frozen waves, found no imaginary mode at its own wavevectors.", "The remaining notes are on the crystal's structure and ground state.", "Learned potentials relaxed some other structures of this formula and put them higher, and DFT didn't calculate them, so one may still be lower."]}, "run_times": {"this_property": ["r²SCAN+U relaxation in a fixed cell, 5 runs (12 atoms, 7×7×7 k-mesh): from 7 s (2 steps) to 15 s (5 steps) on 16 vCPUs (AMD EPYC), summing to 48 s.", "r²SCAN+U DFPT Γ-point phonons with their ground state, 3 runs (12 atoms, 144 k-points): 30 to 50 s each on 16 vCPUs (Intel Xeon), summing to 1.9 min.", "Together these used 43 vCPU-minutes."]}}